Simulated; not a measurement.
{"formula": "Rb2CrBr2Cl2", "space_group": "Cmce", "property": "refractive index and optical absorption", "method": {"name": "r²SCAN+U+rVV10 by independent particles, moved to HSE06's gap, without excitons, local fields, phonons or spin–orbit coupling", "program": "dft", "known_error": "We have no test on magnets, and in our tests on 54 other crystals with direct gaps over 1.2 eV, it missed the refractive index measured below the gap by 3% on average."}, "notes": ["The onsets share the error of HSE06's gap. In our tests on 44 magnetic insulators of 3d metals, HSE06 missed the measured gap, mostly an edge of absorption, by 0.7 eV on average, and was usually too wide.", "Coordinates of k are in the reciprocal axes of the conventional cell.", "The remaining notes are on the crystal's structure and ground state.", "In our tests on five chlorides and bromides, the gap in r²SCAN with a U was up to 1.5 eV too narrow.", "r²SCAN+U+rVV10 can choose the wrong magnetic order, or give one to a crystal that really has none."], "caution": "Some of these results are doubtful; see the notes after them.", "values": {"refractive_index_at_long_wavelengths": 1.8, "electronic_permittivity": 3.23, "refractive_index_at_589_nm": 1.91, "refractive_index_at_589_nm_by_polarisation": {"along a": 1.75, "along b": 1.99, "along c": 1.99}, "birefringence_at_long_wavelengths": 0.11, "birefringence_at_589_nm": 0.235, "abbe_number": 5.0, "onset_of_direct_absorption_at_1_per_μm_eV": 2.86, "onset_above_band_gap_eV": 0.0, "onset_of_direct_absorption_at_10_per_μm_eV": 2.89, "direct_absorption_at_589_nm_per_μm": 0, "efficiency_of_an_ideal_solar_cell_0.5_μm_thick_by_direct_absorption_percent": 6.1}, "structure": {"cell": {"a": 16.485, "b": 7.174, "c": 7.173}, "sites": [["Rb", "8d", 0.3647, 0, 0], ["Cr", "4a", 0, 0, 0], ["Br", "8d", 0.1582, 0, 0], ["Cl", "8f", 0, 0.2352, 0.2352]], "relaxed_in": "r²SCAN+U+rVV10 (U = 1 eV on Cr)", "starting_structure": "a calculated one from the Materials Project"}, "ground_state": {"method": "r²SCAN+U+rVV10", "program": "dft", "energy_above_hull_meV_per_atom": 0, "magnetic_order": "ferromagnetic", "kind_of_order_is_decided_in_this_method": false}, "notes_on_the_results": {"notes": ["Every transition is moved up by 1.57 eV, which makes the least direct gap 2.86 eV, as in HSE06. That is also its band gap.", "The transition across r²SCAN+U+rVV10's least direct gap, at a point near k = (1, 0.33, 0), is weak: its Kane energy 2|p|²/m is 0.33 eV, as a mean over polarisations (0.00 along a, 0.00 along b and 1.0 along c). No transition at that point up to 3.0 eV higher has a mean Kane energy of 1 eV. But absorption is strong just above that gap, so the transition across the least direct gap doesn't describe the edge.", "Some polarisation reaches 1 per μm at 2.86 eV, and at 4.00 eV all of them do, a spread of 1.14 eV. By axis, it is first reached at 4.00 eV along a, 2.86 eV along b and 2.86 eV along c. In between, the strongest absorption falls back to 0.98 per μm, at 3.96 eV.", "Up to 10 eV, the mean ε₂, smoothed by 0.1 eV, has 5 peaks, of which the lowest in energy and the most prominent are 4.0 at 3.0 eV, 1.1 at 6.2 eV, 2.9 at 7.7 eV and 3.0 at 9.7 eV.", "Sunlight (AM1.5G) offers 2.7 mA/cm² above the band gap of 2.86 eV, of which a film 500 nm thick on a mirror, with no reflection at its front, absorbs 2.6. With only the radiative loss of a perfect absorber with that gap, a film's efficiency would be 6.1%. That is as uncertain as the absorption near the edge.", "The shift exceeds the gap that it corrects, so the strength of the absorption near the edge is uncertain. Where that absorption is strong, the index is uncertain too, even at long wavelengths. In a magnet one shift for all transitions is crude, and those within an ion's own shell, which colour many such crystals, are missing.", "The remaining notes are on the crystal's structure and ground state.", "An estimate puts this formula's other structure higher. It rests on a stored DFT result in the DFT code's r²SCAN+U, shifted by a fit to the scale of the DFT code's r²SCAN+U+rVV10. Only the shift depends on a structure that a learned potential relaxed.", "The magnetic order is undecided, since the lowest states are too close to rank with confidence.", "The gap depends on the order: in r²SCAN+U+rVV10 and on the same k-points, another state, with opposed spins and no net moment, has a gap that is 0.07 eV wider."]}, "run_times": {"this_property": ["HSE06 single point with band energies (14 atoms, 3×3×3 k-mesh, bands at 9 k-points, spin-polarised): 83 s on 16 vCPUs (Intel Xeon).", "r²SCAN+U+rVV10 single point with independent-particle optics (14 atoms, 120 k-points, 60-point k-mesh for the optics, 149 bands, k·p interpolation between the k-points, spin-polarised): 26 s on 16 vCPUs (AMD EPYC).", "r²SCAN+U+rVV10 single point with independent-particle optics (14 atoms, 120 k-points, 1 k-point for the optics, 33 empty bands, spin-polarised): 47 s on 16 vCPUs (Intel Xeon).", "Together these used 42 vCPU-minutes."]}}